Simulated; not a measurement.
{"formula": "ThWO4(TeO3)", "space_group": "P2_1/c", "property": "Bader charges", "method": {"name": "r²SCAN, with Bader's analysis of the density", "program": "our DFT code", "known_error": "In our tests on over 100 crystals, our DFT code's and VASP's mean charges of an element differed by 0.01 e in the median, and by about 0.3 e at most, in perchlorates, where our DFT code's match a calculation with all the electrons."}, "notes": ["Sites are numbered by element in the order of the structure's list, and are given only where an element's atoms differ by 0.05 e or more.", "A Bader charge is not an oxidation state: in a salt it's usually smaller, and in an alloy it also counts how the atoms share the space.", "Our own script averages the atoms' charges, and gives any maximum of the density on a bond between two like atoms of a non-metal or metalloid to those atoms.", "The values leave out spin–orbit coupling.", "The remaining notes are on the crystal's structure and ground state.", "In a wide-gap oxide of Ti, V, Nb, Ta, Mo or W, the gap in r²SCAN is typically 0 to 15% below the measured edge of absorption, by our tests."], "structure": {"cell": {"a": 4.129, "b": 8.567, "c": 15.392, "beta": 92.88}, "sites": [["Th", "4e", 0.0037, 0.1373, 0.2752], ["W", "4e", 0.1046, 0.151, 0.5548], ["Te", "4e", 0.4167, 0.575, 0.6074], ["O", "4e", 0.003, 0.0868, 0.4357], ["O", "4e", 0.0078, 0.096, 0.848], ["O", "4e", 0.0281, 0.1477, 0.0405], ["O", "4e", 0.0374, 0.1366, 0.6758], ["O", "4e", 0.4726, 0.6458, 0.9449], ["O", "4e", 0.4909, 0.7333, 0.1688], ["O", "4e", 0.4934, 0.0699, 0.1991]], "relaxed_in": "r²SCAN", "starting_structure": "a measured one from the Crystallography Open Database"}, "values": {"mean_charges_e": {"Th": 2.9, "W": 3.06, "Te": 2.45, "O": -1.2}, "charges_of_unlike_sites_e": {"O1": -1.23, "O2": -1.27, "O3": -1.06, "O4": -1.25, "O5": -1.05, "O6": -1.27, "O7": -1.28}, "mean_basin_volumes_Å3": {"Th": 17.3, "W": 9.2, "Te": 16.1, "O": 13.3}}, "ground_state": {"method": "r²SCAN", "program": "our DFT code", "energy_above_hull_meV_per_atom": 0, "magnetic_order": "none"}, "run_times": {"this_property": ["Our DFT code, r²SCAN single point with Bader charges (40 atoms, 80 k-points): 30 s on 16 vCPUs (AMD EPYC)."]}}